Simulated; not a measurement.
{"formula": "LaYZr2O7", "space_group": "Imma", "property": "band gap under pressure", "method": {"name": "r²SCAN, from cells of slightly less and more volume with the shape and atoms relaxed, at 0 K", "program": "dft", "known_error": "In our tests of r²SCAN on nine mostly stiff crystals without moments, the gap's dE/d ln V was on average 1.0 eV from the measured one and its dE/dP 7 meV per GPa, though a soft crystal's error per GPa can be many times that."}, "notes": ["The remaining notes are on the crystal's structure and ground state.", "The gap in r²SCAN is typically 20 to 30% too narrow, by our tests."], "structure": {"cell": {"a": 7.535, "b": 7.528, "c": 10.673}, "sites": [["La", "4a", 0, 0, 0], ["Y", "4c", 0.25, 0.25, 0.25], ["Zr", "4b", 0, 0, 0.5], ["Zr", "4d", 0.25, 0.25, 0.75], ["O", "4e", 0, 0.25, 0.1372], ["O", "4e", 0, 0.25, 0.4155], ["O", "4e", 0, 0.25, 0.8347], ["O", "16j", 0.2088, 0.037, 0.627]], "relaxed_in": "r²SCAN", "starting_structure": "a guess, made by putting other elements into another crystal's structure, and relaxing or resizing it with learned potentials"}, "values": {"gap_slope_with_pressure_meV_per_GPa": -10.4, "gap_slope_with_log_volume_eV": 1.8, "least_direct_gap_slope_with_log_volume_eV": 1.8, "hydrostatic_bulk_modulus_GPa": 173}, "ground_state": {"method": "r²SCAN", "program": "dft", "energy_above_hull_meV_per_atom": 32, "band_gap_eV": 3.96, "magnetic_order": "none"}, "notes_on_the_results": {"notes": ["With 2% less and more volume (steps of 0.02 in ln V), and the shape and atoms relaxed, the pressure changes by +3.60 and −3.31 GPa, which is a bulk modulus of 173 GPa. Each 1% of volume changes a by 0.31%, b by 0.36% and c by 0.33%.", "The r²SCAN gap changes by −38 meV when squeezed and by +34 meV when stretched, so dE/d ln V is 1.80 eV and dE/dP is −10.4 meV per GPa.", "The gap stays direct, so the least direct gap has nearly the same slope."]}, "run_times": {"this_property": ["r²SCAN relaxation in a fixed cell, 6 runs (22 atoms, 5×5×5 k-mesh): from 9 s (1 step) to 19 s (3 steps) on 16 vCPUs (AMD EPYC), summing to 77 s.", "r²SCAN single point with band energies, 3 runs (22 atoms, 3×3×3 k-mesh, bands at 37 k-points): 7 s each on 16 vCPUs (AMD EPYC), summing to 21 s.", "Together these used 26 vCPU-minutes."]}}